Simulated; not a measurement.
{"formula": "LaAl2", "space_group": "Fd-3m", "property": "relaxed structure and ground state", "method": {"name": "revPBE+D3", "program": "dft", "in_general": "The crystal is relaxed with density functional theory in a plane-wave PAW code, using revPBE+D3, with spin. That is revPBE, a GGA functional, with the D3(BJ) correction for dispersion forces. DFT starts from a learned potential's guess (PET-MAD or PET-OMat) where that lies near the starting structure, and from the starting structure too where the guess goes far. A few collinear magnetic orders are tried wherever a moment survives, and the relaxation keeps the starting symmetry unless such an order lowers it. All this is at 0 K, for perfectly ordered crystals, without zero-point energy, spin–orbit coupling or a Hubbard U."}, "values": {"volume_Å3_per_atom": 21.31, "density_g_per_cm3": 5.01, "formation_energy_eV_per_atom": -0.496, "band_gap_eV": 0.0, "magnetic_order": "none"}, "structure": {"origin_choice": 2, "cell": {"a": 7.997}, "sites": [["La", "8a", 0.125, 0.125, 0.125], ["Al", "16d", 0.5, 0.5, 0.5]], "relaxed_in": "revPBE+D3", "starting_structure": "a calculated one from the Materials Project", "before_relaxation": {"space_group": "Fd-3m", "origin_choice": 2, "cell": {"a": 8.129}, "sites": [["La", "8a", 0.125, 0.125, 0.125], ["Al", "16d", 0.5, 0.5, 0.5]]}}, "notes_on_the_results": {"notes": ["Relaxed LaAl₂: space group Fd-3m, 6 atoms in the primitive cell, 21.31 Å³ per atom, 5.01 g/cm³", "Neighbours: La has 12 Al at 3.32 Å and 4 La at 3.46 Å. Al has 6 Al at 2.83 Å and 6 La at 3.32 Å [icosahedron].", "Formation energy: −0.496 eV per atom, from double hcp La (space group P6_3/mmc) and fcc Al (space group Fm-3m).", "Magnetism: no moments. No lower state came from starting with parallel or opposed spins.", "Band gap (revPBE+D3): none, so it is a metal. The density of states at the Fermi level, averaged over about 0.1 eV, is 0.63 per eV per atom."]}, "run_times": {"this_calculation": ["revPBE+D3 single point, 12 runs: from 3 s (6 atoms, 7×7×7 k-mesh, light settings) to 16 s (12 atoms, 216 k-points, spin-polarised, light settings) on 4 vCPUs, summing to 87 s.", "revPBE+D3 relaxation (6 atoms, 7×7×7 k-mesh, 4 steps): 5 s on 4 vCPUs (Intel Xeon).", "revPBE+D3 single point with band energies (6 atoms, 7×7×7 k-mesh, bands at 72 k-points): 6 s on 4 vCPUs (Intel Xeon).", "s-dftd3, D3 dispersion energies at several volumes (6 atoms): 1 s on 4 vCPUs (AMD EPYC).", "Together these used 6.6 vCPU-minutes."]}}